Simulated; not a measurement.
{"formula": "SrPuNbO6", "space_group": "P-31c", "property": "relaxed structure and formation energy", "method": {"name": "r²SCAN", "program": "dft", "known_error": "On compounds of Pa to Cm in our tests, with or without rVV10, it missed over 50 measured formation enthalpies by 0.07 to 0.08 eV per atom and 147 volumes by 2.2% on average."}, "notes": ["A learned potential took the relaxation's first steps, and DFT finished it. No distortion of lower symmetry was looked for, except any that an order of spins or orbitals brings, so the crystal may be unstable against one.", "The values with spin–orbit coupling rest on a further run, with no atom moved and the spins started along c. All the others leave it out. With Pa to Cm we haven't tested the coupling's effect on the formation energy against measurement, and it can differ much between functionals and between programs.", "The hull is built from a list of measured and predicted phases of these elements, in the same method. Most of those were relaxed by a learned potential and then loosely by DFT, which in a few left the potential's cell as it was.", "In our tests the cohesive energies of 22 transition metals missed by 0.4 eV per atom on average, and a compound carries its elements' errors in proportion.", "In our tests the cohesive energies of Th to Cm missed by up to 1 eV per atom.", "The density takes Pu's mass number as 244.", "Our list of phases has no other structure of this formula, so none was compared.", "A partly filled 5f shell has several states in r²SCAN, and a calculation can end in one that is up to 0.1 eV per atom above the lowest, with another gap and another ranking of the magnetic orders.", "The moments on plutonium are the spins alone, without the orbital moment, which opposes the spin and is usually as large or larger. The real moments on plutonium, and their order, may be quite different, or they may vanish.", "Plutonium has no stable isotope, so this crystal is radioactive.", "Its gap is called direct or indirect in the zone of the magnetic cell, which is twice as large as the crystal's primitive cell and folds its bands. r²SCAN puts the filled 5f levels of plutonium too high and the empty ones too low, so the real gap may be much wider than r²SCAN's, as it was by 1.5 to 2 eV in our tests of three dioxides.", "r²SCAN can choose the wrong magnetic order, or give one to a crystal that really has none."], "caution": "Some of these results are doubtful; see the notes after them.", "structure": {"cell": {"a": 5.575, "c": 10.302}, "sites": [["Sr", "2b", 0, 0, 0], ["Pu", "2c", "1/3", "2/3", 0.25], ["Nb", "2d", "2/3", "1/3", 0.25], ["O", "12i", 0.018, 0.3839, 0.6446]], "relaxed_in": "r²SCAN", "before_relaxation": {"source": "a calculated one from the Alexandria database", "space_group": "P-31c", "cell": {"a": 5.602, "c": 10.506}, "sites": [["Sr", "2b", 0, 0, 0], ["Pu", "2c", "1/3", "2/3", 0.25], ["Nb", "2d", "2/3", "1/3", 0.25], ["O", "12i", 0.0143, 0.3797, 0.6454]]}}, "values": {"formation_energy_eV_per_atom": -3.086, "energy_above_hull_meV_per_atom": 83, "cohesive_energy_eV_per_atom": 6.25, "band_gap_eV": 1.42, "gap_is_direct": true, "least_direct_gap_eV": 1.42, "density_g_per_cm3": 6.24, "volume_Å3_per_atom": 15.4, "magnetic_order": "antiferromagnetic", "kind_of_order_is_decided_in_this_method": false, "net_moment_μB_per_formula_unit": 0.0, "formation_energy_with_spin_orbit_eV_per_atom": -3.125, "band_gap_with_spin_orbit_eV": 1.37, "dimensions_of_bonding": 3, "is_polar": false, "nearest_neighbours_Å": {"Nb–O": 2.0, "Pu–O": 2.13, "Sr–O": 2.57}, "neighbours": {"Sr": "6 O at 2.57 Å [SrO₆ octahedron]", "Pu": "6 O at 2.13 Å [PuO₆ octahedron, angles 75 to 96°]", "Nb": "6 O at 2.00 Å [NbO₆ octahedron, angles 81 to 94°]", "O": "1 Nb at 2.00 Å, 1 Pu at 2.13 Å and 1 Sr at 2.57 Å"}, "shortest_distances_of_other_pairs_Å": {"Pu–Nb": 3.22}, "lowest_mixture_of_other_formulas": [{"formula": "SrNb2O6", "space_group": "P2_1/c", "share_of_atoms": 0.5, "formation_energy_eV_per_atom": -3.131, "structure_is_from": "the Materials Project"}, {"formula": "SrPuO4", "space_group": "Pbcm", "share_of_atoms": 0.333, "formation_energy_eV_per_atom": -3.02, "structure_is_by_analogy": true}, {"formula": "PuO2", "space_group": "Fm-3m", "share_of_atoms": 0.167, "formation_energy_eV_per_atom": -3.581, "structure_is_from": "the Materials Project"}], "energy_above_that_mixture_meV_per_atom": 83}, "notes_on_the_results": {"notes": ["Through its 6 O, Sr shares corners with 6 Pu and 6 Nb. Through its 6 O, Pu shares edges with 3 Nb, and corners with 6 Sr. Through its 6 O, Nb shares edges with 3 Pu, and corners with 6 Sr.", "The formation energy is relative to fcc Sr (ferromagnetic in r²SCAN, unlike the real metal; the moments lower that metal by about 8 meV per Sr atom), distorted δ-Pu (not its usual form, antiferromagnetic in r²SCAN, unlike the real metal), bcc Nb and O₂ molecules.", "The magnetic order is undecided, since the states that were compared may fill their orbitals differently."]}, "run_times": {"relaxation_and_ground_state": ["The learned potential PET-OMat, first guess at the structure, which DFT may not use (18 atoms): 10 s on 4 vCPUs (AMD EPYC).", "r²SCAN single point, 9 runs (18 atoms): from 16 s (75 k-points, light settings) to 91 s (75 k-points, spin-polarised, light settings) on 4 vCPUs (Intel Xeon), summing to 9.3 min.", "r²SCAN single point, 13 runs (spin-polarised): from 24 s (36 atoms, 48 k-points, light settings) to 5.1 min (36 atoms, 54 k-points, light settings) on 16 vCPUs, summing to 24 min.", "r²SCAN single point (36 atoms, 84 k-points, spin-polarised): 11 min on 32 vCPUs (Intel Xeon).", "r²SCAN relaxation, 3 runs (spin-polarised): from 46 s (18 atoms, 32 k-points, 11 steps) to 4.9 min (36 atoms, 16 k-points, 4 steps) on 16 vCPUs, summing to 7.2 min.", "r²SCAN single point with band energies, 2 runs (36 atoms, 84 k-points, spin-polarised): 8.7 min (bands at 7 k-points) and 60 min (bands at 80 k-points) on 32 vCPUs (Intel Xeon).", "r²SCAN single point with band energies (36 atoms, 12 k-points, bands at 10 k-points, spin-polarised): 99 s on 16 vCPUs (AMD EPYC).", "r²SCAN+SOC single point with band energies (36 atoms, 12 k-points, bands at 10 k-points): 3.4 min on 16 vCPUs (AMD EPYC).", "Together these used 53 vCPU-hours."]}}